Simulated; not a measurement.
{"formula": "LaTe2", "space_group": "Pma2", "property": "orbital make-up of the electronic states", "method": {"name": "r²SCAN+rVV10, with Löwdin's projections of the states", "program": "our DFT code", "known_error": "In our tests on 61 crystals, our DFT code and VASP agreed within 0.05 eV on a centre and 1 point on a share nine times in ten, but another choice of orbitals often changes a share by 10 to 60% of itself, and typically moves a centre by 0.1 eV, or by 0.3 for an early metal's d and 0.7 for a metal's p."}, "notes": ["Our DFT code projects the states on free atoms' orbitals, made orthogonal by Löwdin's method, and our own script averages over energy, so counts and shares are approximate.", "A shell's centre is the mean energy of the middle 80% of its filled states, over all its element's atoms, and its marks are the means around their 10% and 90% points. Its count includes its share of the bonds, so a formally empty shell has one too.", "Energies are from the Fermi level, and states are counted down to −12 eV, or −17 for La 5d, Te 5s and Te 5p. A shell may have gaps between its marks, so its centre is a mean and needn't be a level. Weight in a distant band can pull a mark far out, and the centre too.", "Densities of states are of both spins, and are converged to about 5%, except beside narrow peaks and in dips. Those at the Fermi level are averaged over about 0.1 eV, so beside a steep edge they take in its tail.", "The rest of the states lies in shells that aren't named, such as most elements' outer s, or in no orbital, as between the atoms. Most metals' empty p shells aren't projected on, so their neighbours' counts and shares take in part of that weight.", "The d shell of La is wide enough to take in part of the neighbours' states, so its weight in the filled states and at the Fermi level can be too high.", "The f shell of La is empty in the free atom, so its count is mixed in from other states, and its weight in the filled states and at the Fermi level depends much on the projection.", "These states are calculated without spin–orbit coupling, which would split Te 5p.", "The remaining notes are on the crystal's structure and ground state.", "A measured crystal that otherwise matches it is reported with a distortion to a lower symmetry, which the calculated one lacks."], "caution": "The crystal's structure or ground state is in some doubt; see the notes after the results.", "values": {"filled_shells": {"La 5d": {"electrons_per_atom": 1.9, "centre_eV": null, "lower_mark_eV": null, "upper_mark_eV": -1.9}, "La 4f": {"electrons_per_atom": 0.2, "centre_eV": -2.08, "lower_mark_eV": -4.6, "upper_mark_eV": -0.9}, "Te 5s": {"electrons_per_atom": 1.7, "centre_eV": -11.39, "lower_mark_eV": -12.8, "upper_mark_eV": -9.4}, "Te 5p": {"electrons_per_atom": 4.3, "centre_eV": -3.05, "lower_mark_eV": -5.0, "upper_mark_eV": -1.4}}, "states_at_the_fermi_level_per_eV_per_atom": 0.092, "mean_states_per_eV_per_atom_in_ranges_from_the_fermi_level": {"−1.5 to 0 eV": 0.24, "−0.3 to 0 eV": 0.059, "0 to 0.3 eV": 0.13, "0 to 1.5 eV": 0.61}, "shares_at_the_fermi_level_percent": {"Te 5p": 54, "La 5d": 31, "La 4f": 7, "Te 5s": 4, "the rest": 4}, "states_at_the_fermi_level_per_eV_per_atom_of_its_element": {"La 5d": 0.084, "La 4f": 0.021, "Te 5s": 0.005, "Te 5p": 0.075}}, "structure": {"cell": {"a": 9.174, "b": 4.558, "c": 9.192}, "sites": [["La", "2a", 0, 0, 0], ["La", "2c", 0.25, 0.4763, 0.453], ["Te", "2a", 0, 0, 0.36], ["Te", "2b", 0, 0.5, 0.7277], ["Te", "2c", 0.25, 0.4941, 0.0931], ["Te", "2c", 0.25, 0.9426, 0.7263]], "relaxed_in": "r²SCAN+rVV10", "starting_structure": "a measured one from the Crystallography Open Database"}, "ground_state": {"method": "r²SCAN+rVV10", "program": "our DFT code", "energy_above_hull_meV_per_atom": 0, "magnetic_order": "none"}, "notes_on_the_results": {"notes": ["Part of La 5d lies far down, among the s bands, which pull its lower mark down to −10.1 eV, and can pull its centre too, which comes out at −3.62 eV, so neither is given as a value.", "Within 1.5 eV of the Fermi level the density of states, per eV and atom and averaged over about 0.1 eV, is highest (4.19) at the upper end of that range. Within 1.5 eV of the Fermi level it is lowest (0.051) at −0.05 eV.", "The remaining notes are on the crystal's structure and ground state.", "The crystal's relaxation began in space group Pc with 24 atoms in the primitive cell, and ended within 0.03 Å of the higher symmetry of space group Pma2.", "The ground state's bands, in r²SCAN+rVV10, touch or overlap only slightly, and that functional can close a real gap."]}, "run_times": {"this_property": ["Our DFT code, r²SCAN+rVV10 single point with density of states (12 atoms, 112 k-points, 735-point k-mesh for the density of states): 71 s on 16 vCPUs (AMD EPYC)."]}}